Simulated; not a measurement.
{"reaction": "TaF4(NHtBu) → TaF4(NH2) + Me2C=CH2", "what": "Loss of an alkene from NHtBu in (tert-butylamido)tetrafluorotantalum, in the gas", "ligands": {"NHtBu": "tert-butylamido", "NH2": "amido"}, "about": "Each species is calculated as one uncharged molecule in vacuum, in its lowest form found, whatever its form in a real solid, liquid or vapour. Molecules are chosen to fill series, and some have never been made.", "series": ["Loss of an alkene from X in TaF4X, in the gas"], "method": {"program": "The DFT code, in Gaussian basis sets, with all electrons and scalar relativity (X2C).", "structures": "Shapes, conformers and spins were searched with the learned potential OrbMol-v2. The lowest few of each spin were then relaxed in PBE0-D3(BJ), which also gave the harmonic vibrations. That used x2c-TZVPPall on C and H, and the energies' basis on other atoms.", "energies": "Single points on those structures, each with a search for lower electronic states, in x2c-TZVPPall (quadruple zeta from K on) with added diffuse functions, and with no counterpoise correction. Open shells are unrestricted, and so is a singlet where that lowers it. Each species has the spin that is lowest in ωB97M-V, which is the main method. ωB97M(2) is a double hybrid.", "CCSD(T)": "On restricted Hartree–Fock orbitals, in x2c-TZVPPall, plus MP2's change on going to x2c-QZVPPall with added diffuse functions. Hf to Hg instead have cc-pwCVTZ-PP and cc-pwCVQZ-PP, with core potentials. The valence is correlated, with any shells just under it, and the rest is frozen. It isn't extrapolated to a complete basis.", "thermal_terms": "An ideal gas at 1 bar, of rigid rotors with PBE0-D3(BJ)'s unscaled harmonic vibrations. The entropy of modes under about 100 cm⁻¹ is damped by Grimme's formula. Only one conformer counts, so entropies and free energies of floppy molecules are rough. All the methods share these terms, and the spin–orbit shift.", "charges_and_bond_orders": "Intrinsic charges and spin populations come from the DFT code's own form of intrinsic atomic orbitals, and bond orders are Wiberg–Mayer indices in similar orbitals.", "spin_orbit_coupling": "Its shift is that of self-consistent two-component PBE0, in a triple-zeta basis with spin–orbit core potentials on heavy atoms. A light degenerate radical has its first-order lowering instead, and a free F, Cl or Br atom has its hydride's shift plus that lowering (an atom's from the DFT code's built-in PBE atom)."}, "check_against_measurements": "This kind of step is unchecked, as the check had no such case. On 16 measured enthalpies of reductive elimination (of H2, CH4, SiH4 or a halogen, mostly from groups 13 and 14), ωB97M-V is off by a mean of 11 kJ/mol (3.7%), and passes the marks that were set beforehand.", "check_of_the_search": "Of 139 random reactions that were searched again, with 2.5 times the effort and other random starts, 0 of 263 species and 2 of 32 saddles came out over 4 kJ/mol lower. The largest fall in a barrier was 41 kJ/mol (13%). The reaction enthalpies moved by a mean of 0.1 kJ/mol (0.04%). That leaves out 1 whose repeat hadn't ended.", "products_less_reactants": {"enthalpy_at_298_K_kJ_per_mol": {"ωB97M-V": 64.8, "PBE0-D3(BJ)": 71.0, "r²SCAN-D4": 63.4, "ωB97M(2)": 71.4, "CCSD(T)": 68.2}, "agreement": "The 5 values agree on its sign. They span 8 kJ/mol, or 12% of ωB97M-V's.", "its_parts_kJ_per_mol": {"ωB97M-V electronic energy": 74.8, "spin–orbit shift": 0.1, "PBE0-D3(BJ) zero-point energy": -11.7, "heating to 298 K": 1.7}, "PBE0-D3(BJ)_entropy_at_298_K_J_per_mol_K": 180, "ωB97M-V_Gibbs_energy_at_1_bar_kJ_per_mol": {"298 K": 11, "500 K": -27, "700 K": -66}, "D3(BJ)_dispersion's_part_of_PBE0's_value_kJ_per_mol": 17.0}, "barrier": {"path": "One step, in the reactant's spin, in which a hydrogen moves from the alkyl group's second carbon to the ligand's donor atom, whose bond to that group breaks. No other mechanism was searched, and one may be faster.", "search": "It's the lowest found in 24 tries with the learned potential OrbMol-v2, refined in PBE0-D3(BJ). It was followed downhill to both sides in PBE0-D3(BJ) too.", "check_against_measurements": "This kind of step is unchecked, as the check had no such case. A check on 9 measured activation energies (of β-hydride elimination from alkyls of B, Al and Ga, and of the decay of SiH4, Si2H6 and GeH4) missed its marks, as only 5 gave a saddle in PBE0. With ωB97M-V added for such saddles, 9 of the same cases give one, and ωB97M-V is off by a mean of 10 kJ/mol (6.3%), and most on Si2H6, whose saddle lies under its products. Its changes between like molecules are 83% off, and too few are clear for a verdict.", "from_the_separate_reactants_to_the_saddle_without_tunnelling": {"enthalpy_at_298_K_kJ_per_mol": {"ωB97M-V": 227.4, "PBE0-D3(BJ)": 226.1, "r²SCAN-D4": 209.3, "ωB97M(2)": 232.8, "CCSD(T)": 239.4}, "agreement": "The 5 values agree on its sign. They span 30 kJ/mol, or 13% of ωB97M-V's.", "its_parts_kJ_per_mol": {"ωB97M-V electronic energy": 247.2, "spin–orbit shift": -0.1, "PBE0-D3(BJ) zero-point energy": -22.3, "heating to 298 K": 2.6}, "PBE0-D3(BJ)_entropy_at_298_K_J_per_mol_K": 24, "ωB97M-V_Gibbs_energy_at_1_bar_kJ_per_mol": {"298 K": 220, "500 K": 216, "700 K": 212}, "D3(BJ)_dispersion's_part_of_PBE0's_value_kJ_per_mol": -0.6}, "saddle_in_PBE0-D3(BJ)": {"imaginary_wavenumber_cm⁻¹": 541, "breaking": [{"bond": "C–H", "length_Å": 1.156, "order": 0.67}, {"bond": "N–C", "length_Å": 2.738, "order": 0.09}], "forming": [{"bond": "N–H", "length_Å": 1.885, "order": 0.1}], "moving_hydrogen's_intrinsic_charge_e": 0.3, "centre's_intrinsic_charge_e": 1.97, "atoms_Å": "Ta 0.000 0.000 0.000; F 0.298 -0.674 1.743; F -1.322 0.627 -1.235; F -0.277 1.712 0.851; F -0.520 -1.747 -0.495; C 2.239 3.139 -0.358; C 1.645 2.942 -1.635; C 2.483 2.590 -2.789; C 0.216 3.173 -1.836; N 1.607 0.338 -0.793; H 3.306 3.347 -0.358; H 1.647 3.681 0.371; H 2.130 2.015 -0.109; H 3.444 2.177 -2.492; H 2.678 3.535 -3.318; H 1.966 1.928 -3.481; H -0.344 3.117 -0.905; H -0.218 2.518 -2.588; H 0.150 4.208 -2.210; H 2.412 -0.121 -1.191"}}, "rates": {"method": "Transition-state theory for this one path, with no tunnelling or recrossing. It's capped where the step or its reverse would outrun the collisions of hard spheres 5 Å across. It's the forward rate alone, in the high-pressure limit, so a small molecule at a reactor's pressure can be far slower, and a surface far faster. The rates aren't checked against measurements, and an error of 10 kJ/mol changes one 8-fold at 300 °C. The methods share their entropies, whose error can be tenfold too, and isn't in the spread.", "200 °C": {"log10_of_the_rate_per_s": {"ωB97M-V": -10.9, "PBE0-D3(BJ)": -10.8, "r²SCAN-D4": -8.9, "ωB97M(2)": -11.5, "CCSD(T)": -12.2}, "spread_across_methods_in_powers_of_ten": 3.3, "in_ωB97M-V": {"set_by": "the saddle", "ΔH_kJ_per_mol": 229, "log10_of_the_prefactor_of_exp(−ΔH/RT)_per_s": 14.4}}, "300 °C": {"log10_of_the_rate_per_s": {"ωB97M-V": -6.5, "PBE0-D3(BJ)": -6.3, "r²SCAN-D4": -4.8, "ωB97M(2)": -6.9, "CCSD(T)": -7.5}, "spread_across_methods_in_powers_of_ten": 2.7, "in_ωB97M-V": {"set_by": "the saddle", "ΔH_kJ_per_mol": 229, "log10_of_the_prefactor_of_exp(−ΔH/RT)_per_s": 14.4}}, "400 °C": {"log10_of_the_rate_per_s": {"ωB97M-V": -3.3, "PBE0-D3(BJ)": -3.2, "r²SCAN-D4": -1.9, "ωB97M(2)": -3.7, "CCSD(T)": -4.2}, "spread_across_methods_in_powers_of_ten": 2.3, "in_ωB97M-V": {"set_by": "the saddle", "ΔH_kJ_per_mol": 230, "log10_of_the_prefactor_of_exp(−ΔH/RT)_per_s": 14.5}}}, "species": [{"species": "TaF4(NHtBu)", "name": "(tert-butylamido)tetrafluorotantalum", "formula": "C4H10F4NTa", "spin": "singlet", "starts_relaxed": {"by the learned potential": 32, "by DFT, until clearly higher": 2}, "in_PBE0-D3(BJ)": {"bonds_to_the_centre": [{"ligand": "F", "count": 2, "distances_Å": {"Ta–F": 1.865}, "bond_order": 0.79, "relaxed_force_constant_N_per_m": 442, "ligand's_intrinsic_charge_e": -0.48}, {"ligand": "F", "count": 2, "distances_Å": {"Ta–F": 1.88}, "bond_order": 0.79, "relaxed_force_constant_N_per_m": 425, "ligand's_intrinsic_charge_e": -0.48}, {"ligand": "NHtBu", "count": 1, "distances_Å": {"Ta–N": 1.932}, "bond_order": 1.16, "relaxed_force_constant_N_per_m": 415, "ligand's_intrinsic_charge_e": -0.17}], "angles_degrees": {"F–Ta–F": [90, 127, 180], "F–Ta–N": [89, 91, 117]}, "centre's_charge_e": {"intrinsic": 2.1, "Bader": 3.12}, "dipole_moment_D": 3.57, "highest_filled_level_eV": -8.15, "orbital_gap_eV": 6.05, "zero_point_energy_kJ_per_mol": 386.3, "entropy_at_298_K_J_per_mol_K": 477, "strongest_harmonic_infrared_bands_[cm⁻¹,km/mol]": [[637, 148], [646, 132], [678, 169], [699, 89], [1234, 115]], "atoms_Å": "Ta 0.000 0.000 0.000; F 0.765 -0.572 1.602; F -1.780 -0.200 -0.520; F -0.421 1.652 0.793; F 0.419 -1.655 -0.795; C 2.347 2.814 -0.341; C 1.638 2.233 -1.559; C 2.611 2.146 -2.727; C 0.445 3.100 -1.947; N 1.183 0.855 -1.266; H 2.714 3.817 -0.564; H 1.670 2.883 0.510; H 3.198 2.191 -0.060; H 3.472 1.523 -2.471; H 2.980 3.139 -2.986; H 2.124 1.727 -3.611; H -0.269 3.173 -1.126; H -0.066 2.683 -2.816; H 0.779 4.109 -2.195; H 1.603 0.183 -1.897"}}, {"species": "TaF4(NH2)", "name": "amidotetrafluorotantalum", "formula": "H2F4NTa", "spin": "singlet", "starts_relaxed": {"by the learned potential": 24, "by DFT, until clearly higher": 3}, "in_PBE0-D3(BJ)": {"bonds_to_the_centre": [{"ligand": "F", "count": 2, "distances_Å": {"Ta–F": 1.857}, "bond_order": 0.81, "relaxed_force_constant_N_per_m": 461, "ligand's_intrinsic_charge_e": -0.47}, {"ligand": "F", "count": 2, "distances_Å": {"Ta–F": 1.877}, "bond_order": 0.8, "relaxed_force_constant_N_per_m": 434, "ligand's_intrinsic_charge_e": -0.48}, {"ligand": "NH2", "count": 1, "distances_Å": {"Ta–N": 1.941}, "bond_order": 1.13, "relaxed_force_constant_N_per_m": 429, "ligand's_intrinsic_charge_e": -0.23}], "angles_degrees": {"F–Ta–F": [92, 122, 173], "F–Ta–N": [86, 119]}, "centre's_charge_e": {"intrinsic": 2.13, "Bader": 3.14}, "dipole_moment_D": 2.4, "highest_filled_level_eV": -8.99, "orbital_gap_eV": 6.77, "zero_point_energy_kJ_per_mol": 91.3, "entropy_at_298_K_J_per_mol_K": 368, "strongest_harmonic_infrared_bands_[cm⁻¹,km/mol]": [[473, 197], [636, 172], [691, 320], [702, 125], [3592, 80]], "atoms_Å": "Ta 0.000 0.000 0.000; F 1.666 -0.717 -0.400; F -0.876 -1.330 -0.994; F -0.937 -0.453 1.539; F 0.779 1.485 0.843; N -0.790 1.270 -1.237; H -1.391 1.004 -2.002; H -0.647 2.266 -1.178"}}, {"species": "Me2C=CH2", "name": "isobutene", "formula": "C4H8", "smiles": "C=C(C)C", "spin": "singlet"}], "run_times": ["search over shapes, conformers and spins, with the learned potential OrbMol-v2, 3 runs (8 to 20 atoms): 18 to 163 s each on 4 vCPUs (AMD EPYC, Intel Xeon).", "PBE0-D3(BJ) relaxations and vibrations, in the DFT code (20 atoms): 650 s on 8 vCPUs (AMD EPYC).", "single points in four functionals, with PBE0's charges and bond orders, in the DFT code, 2 runs (20 atoms): 208 to 253 s each on 8 vCPUs (AMD EPYC).", "PBE0-D3(BJ) relaxations and vibrations, in the DFT code, 2 runs (8 to 12 atoms): 16 to 524 s each on 4 vCPUs (AMD EPYC).", "single points in four functionals, with PBE0's charges and bond orders, in the DFT code, 2 runs (8 to 12 atoms): 53 to 87 s each on 4 vCPUs (AMD EPYC).", "PBE0 single points without and with spin–orbit coupling, in the DFT code, 2 runs (20 atoms): 26 to 28 s each on 8 vCPUs (AMD EPYC).", "CCSD(T) in a triple-zeta basis, and MP2 in a quadruple-zeta one, in the DFT code, 2 runs (20 atoms): 32 to 35 s each on one H200.", "PBE0 single points without and with spin–orbit coupling, in the DFT code, 2 runs (8 to 12 atoms): 4 to 8 s each on 4 vCPUs (AMD EPYC).", "CCSD(T) in a triple-zeta basis, and MP2 in a quadruple-zeta one, in the DFT code (8 atoms): 39 s on 16 vCPUs (AMD EPYC).", "CCSD(T) in a triple-zeta basis, and MP2 in a quadruple-zeta one, in the DFT code (12 atoms): 16 s on 8 vCPUs (AMD EPYC).", "search for the saddle point, with the learned potential OrbMol-v2 (20 atoms): 387 s on 4 vCPUs (AMD EPYC).", "PBE0-D3(BJ) saddle search and vibrations, in the DFT code (20 atoms): 1,701 s on 8 vCPUs (AMD EPYC)."]}